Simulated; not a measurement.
{"formula": "GaSb", "crystal": "GaSb", "space_group": "F-43m", "property": "how much a point defect lowers the lattice thermal conductivity", "of": {"defect": "W on Ga's site", "site": "4a (0, 0, 0)", "charge": 1, "unpaired_electrons": 2, "guest's_distance_from_that_site_in_r²SCAN_Å": 0.0, "masses_amu": {"W": 183.8, "Ga": 69.7}, "1e20_per_cm3_as_percent_of_the_atoms": 0.29}, "series": ["Defects on Ga's site in GaSb, at a charge of +1, as scatterers of heat", "W on Ga's site in GaSb, at each charge, as a scatterer of heat", "W on Ga's site in different crystals, at a charge of +1, as a scatterer of heat"], "method": {"programs": "VASP 6.6.1 for the forces, phono3py 4.13 for three-phonon scattering and the Boltzmann equation, FourPhonon 1.3 for four-phonon scattering, and our own scripts for the sum over the three lowest branches, isotope scattering (by Tamura's formula), relaxations, force constants and T-matrix", "steps": ["The defect's spin and starting structure were taken from a separate search of ours in VASP, among several structures. By that search's energies in r²SCAN+rVV10, set against HSE06's band edges, this is its stable charge for Fermi levels from 0 to 0.52 eV above the valence-band top, in a gap of 0.88 eV.", "It was relaxed in r²SCAN in supercells of 64 and 216 sites, and from r²SCAN's structure in HSE06 and in PBEsol in 64, each at that method's own lattice constants, in a uniform background charge, with its spin held. Since one k-point can distort a defect in the small supercell, r²SCAN relaxed it there with 4 symmetric ones, and the force that one alone then leaves was taken out of the other two methods' relaxations. Its distances and stretching constants are given for the large supercell in r²SCAN, and for the small one in the other two. ", "In each of those, force constants were calculated for the guest and its first neighbours, and for any far-moved or spin-bearing atoms and their neighbours, by moves of ±0.02 Å, with symmetry used for equivalent atoms. In r²SCAN's small supercell that was done for the nearest 17 atoms, out to about the second neighbours, and every method takes the outer ones' part from there. HSE06 and PBEsol take the change from the small supercell to the large one from r²SCAN. Further out, to about 12 Å, the change in the force constants comes from the defect's strain and the pure crystal's third-order constants.", "Each phonon's rate of scattering is the T-matrix's, which holds to all orders for one defect in an endless crystal (after Mingo and others, 2010). It's averaged over the defect's orientations, multiplied by the concentration, and added to the phonon's other rates. A rate that is given for a frequency is a weighted mean over the phonons within about 12% of it, each scaled to it as the fourth power (or within about 20% and as the square, for the pure crystal's). So near a sharp resonance it can be far from the rate at that very frequency. Mass and bonds interfere, so their separate parts don't add up to the whole. A resonance here is a frequency at which one scattering channel's phase shift rises through an odd multiple of π/2, where that channel scatters as strongly as it can. It may be sharp or very broad, and is counted only if the shift goes on by at least 0.1π before it falls back. The shifts are found with the crystal's spectrum smoothed over about 0.2% of its highest frequency, so a resonance that needs a sharper feature of that spectrum, such as a flat band's edge, isn't counted. In 200 tests on coarser grids of frequencies and wavevectors, 96% gave the same result within 3%. In the others the lowest resonance moved by up to 60%, or was found on only one grid.", "The pure crystal was relaxed in each method, at 0 K and with no thermal expansion. HSE06's was relaxed in r²SCAN with the hybrid's change in the forces and stress added, as found in a supercell of 64 atoms.", "Its harmonic force constants come from moving each atom by ±0.02 Å, in r²SCAN in a supercell of 216 atoms. HSE06's and PBEsol's are those, plus the method's own difference from r²SCAN in 64 atoms. Each supercell has one k-point, away from Γ, and a cutoff of 420 eV. The host's Ga has its d shell in the PAW core. The dipoles' long-range part has VASP's Born charges in PBEsol, and the electronic permittivity in r²SCAN from our DFT code. It's multiplied by 1.07 in HSE06 and 0.92 in PBEsol, as fitted to their distant force constants.", "Its third- and fourth-order constants were fitted to the forces in small, randomly shaken supercells, in r²SCAN and in PBEsol. HSE06 has no fit of its own. It takes r²SCAN's, with the third order multiplied by 1.07, the ratio of the two methods' cubic forces in one shaken supercell.", "The conductivity is the lattice's alone, with three-phonon, four-phonon and natural isotope scattering, and is a mean over directions unless one is named. Relaxation times were summed over a mesh of 29,791 wavevectors, except in the three lowest branches, which our own script summed over 6,000 distinct ones that crowd towards Γ. There the three- and four-phonon rates are interpolated, with the three-phonon ones near Γ calculated on meshes two and four times as fine. For longer waves than were calculated, both are taken to fall as the square of the frequency. What the full solution of the Boltzmann equation adds to the relaxation times' result was taken from a mesh of 9,261 wavevectors, and the tunnelling between branches was added."], "known_error": "This method missed our pass mark against measurements at 300 K. For 11 impurities that give few free carriers, r²SCAN's added thermal resistivity is typically off by a factor of 1.6, either way, where the mark was 1.5. The worst three are off by 2.5 to 3, and the conductivity itself typically by 22%. Of 21 pairs of their samples that differ clearly, 15 are in the right order. A twelfth impurity gave no result. It's much worse for dopants that give free carriers. For five in Si, 3C-SiC and GaN, the measured added resistivity is typically four times r²SCAN's, and can be far more, probably because the carriers' own scattering is left out. So these values aren't those of a crystal with that many free carriers. The change in the force constants is cut off beyond the nearest atoms, in every method alike. Against r²SCAN's own forces for a frozen sound wave, on ten dopants, that put the bonds' part of the scattering off by about 10% in the middle of the acoustic band, and by a typical factor of 1.5 (2.7 at worst) at the lowest frequencies tested, either way. Against published calculations of 12 defects, r²SCAN's added resistivity is within 40% for nine. For three shallow dopants it's about two to four times smaller than theirs, which we haven't explained."}, "results": {"r²SCAN": {"mean_conductivity_at_300_K_without_free_carriers_W_per_m_K": {"pure": 36.0, "1e17 per cm³": 35.9, "1e18 per cm³": 35.5, "1e19 per cm³": 31.9, "1e20 per cm³": 19.4, "1e21 per cm³": 7.46}, "defects_per_cm3_that_lower_it_by": {"a tenth": 8.5e+18, "half": 1.3e+20}, "with_1e20_defects_per_cm3": {"fall_at_300_K_percent": 46, "added_thermal_resistivity_at_300_K_m_K_per_kW": 24, "conductivity_at_300_K_with_part_of_the_scattering_W_per_m_K": {"the change of mass alone": 21.7, "the change of the bonds alone": 24.4}, "other_conductivities_W_per_m_K": {"at 200 K": {"pure": 58.8, "with_defects": 26.4}, "at 400 K": {"pure": 25.2, "with_defects": 15.4}, "at 600 K": {"pure": 15.2, "with_defects": 10.8}, "with boundaries that limit free paths to 20 nm, at 300 K": {"pure": 4.6, "with_defects": 3.64}, "with boundaries that limit free paths to 100 nm, at 300 K": {"pure": 11.0, "with_defects": 7.26}, "with boundaries that limit free paths to 1000 nm, at 300 K": {"pure": 23.4, "with_defects": 13.1}}, "below_which_half_of_the_heat_is_carried_by_relaxation_times_at_300_K": {"frequency_THz": {"pure": 1.2}, "free_path_nm": {"pure": 530}}, "mean_scattering_rates_of_phonons_at_300_K_per_ns": {"0.5 THz": {"by_the_defects": 0.12, "by_their_mass_alone": 0.058, "by_their_bonds_alone": 0.068, "in_the_pure_crystal": 1.8}, "1 THz": {"by_the_defects": 3.3, "by_their_mass_alone": 2.3, "by_their_bonds_alone": 1.7, "in_the_pure_crystal": 2.5}, "1.5 THz": {"by_the_defects": 39, "by_their_mass_alone": 41, "by_their_bonds_alone": 19, "in_the_pure_crystal": 15}, "2 THz": {"by_the_defects": 37, "by_their_mass_alone": 18, "by_their_bonds_alone": 27, "in_the_pure_crystal": 44}, "3 THz": {"by_the_defects": 10, "by_their_mass_alone": 3.7, "by_their_bonds_alone": 3.7, "in_the_pure_crystal": 50}}}, "lowest_resonance": "none up to 3.3 THz, below which over 90% of the pure crystal's heat is carried", "the_guest's_neighbours": [{"to": "4 Sb", "distance_Å": 2.66, "stretching_constant_eV_per_Å2": 8.3}], "Ga's_neighbours_in_the_pure_crystal": [{"to": "4 Sb", "distance_Å": 2.66, "stretching_constant_eV_per_Å2": 5.1}], "principal_stiffnesses_against_moving_that_atom_alone_eV_per_Å2": {"W": [13.9, 13.9, 13.9], "Ga in the pure crystal": [7.9, 7.9, 7.9]}}, "PBEsol": {"mean_conductivity_at_300_K_without_free_carriers_W_per_m_K": {"pure": 29.6, "1e17 per cm³": 29.5, "1e18 per cm³": 29.0, "1e19 per cm³": 25.2, "1e20 per cm³": 15.0, "1e21 per cm³": 6.21}, "defects_per_cm3_that_lower_it_by": {"a tenth": 5.9e+18, "half": 1e+20}, "with_1e20_defects_per_cm3": {"fall_at_300_K_percent": 49, "added_thermal_resistivity_at_300_K_m_K_per_kW": 33, "conductivity_at_300_K_with_part_of_the_scattering_W_per_m_K": {"the change of mass alone": 18.1, "the change of the bonds alone": 18.0}, "other_conductivities_W_per_m_K": {"at 200 K": {"pure": 49.8, "with_defects": 20.7}, "at 400 K": {"pure": 20.4, "with_defects": 11.8}, "at 600 K": {"pure": 11.8, "with_defects": 8.13}, "with boundaries that limit free paths to 20 nm, at 300 K": {"pure": 4.13, "with_defects": 3.13}, "with boundaries that limit free paths to 100 nm, at 300 K": {"pure": 9.46, "with_defects": 5.78}, "with boundaries that limit free paths to 1000 nm, at 300 K": {"pure": 19.6, "with_defects": 9.86}}, "below_which_half_of_the_heat_is_carried_by_relaxation_times_at_300_K": {"frequency_THz": {"pure": 1.2}, "free_path_nm": {"pure": 420}}, "mean_scattering_rates_of_phonons_at_300_K_per_ns": {"0.5 THz": {"by_the_defects": 0.2, "by_their_mass_alone": 0.072, "by_their_bonds_alone": 0.13, "in_the_pure_crystal": 1.9}, "1 THz": {"by_the_defects": 7.4, "by_their_mass_alone": 4.0, "by_their_bonds_alone": 4.2, "in_the_pure_crystal": 3.7}, "1.5 THz": {"by_the_defects": 57, "by_their_mass_alone": 29, "by_their_bonds_alone": 36, "in_the_pure_crystal": 24}, "2 THz": {"by_the_defects": 48, "by_their_mass_alone": 16, "by_their_bonds_alone": 40, "in_the_pure_crystal": 53}, "3 THz": {"by_the_defects": 16, "by_their_mass_alone": 5.0, "by_their_bonds_alone": 6.9, "in_the_pure_crystal": 98}}}, "lowest_resonance": "none up to 2.6 THz, below which over 90% of the pure crystal's heat is carried", "the_guest's_neighbours": [{"to": "4 Sb", "distance_Å": 2.63, "stretching_constant_eV_per_Å2": 8.9}], "Ga's_neighbours_in_the_pure_crystal": [{"to": "4 Sb", "distance_Å": 2.65, "stretching_constant_eV_per_Å2": 5.1}], "principal_stiffnesses_against_moving_that_atom_alone_eV_per_Å2": {"W": [14.6, 14.6, 14.6], "Ga in the pure crystal": [7.7, 7.7, 7.7]}}}, "structure": {"host": {"cell_in_Å": {"r²SCAN": {"a": 6.136}, "PBEsol": {"a": 6.127}}, "sites_in_r²SCAN": [["Ga", "4a", 0.0, 0.0, 0.0], ["Sb", "4c", 0.25, 0.25, 0.25]], "starting_structure": "a calculated one from the Materials Project"}, "the_guest's_place_in_r²SCAN_as_fractions_of_the_cell": [0.0, 0.0, 0.0], "nearby_atoms_in_r²SCAN_in_Å_from_the_guest_with_x_along_a_and_y_in_the_plane_of_a_and_b": [["W", 0.0, 0.0, 0.0], ["Sb", 1.53, 1.53, 1.53], ["Sb", -1.53, -1.53, 1.53], ["Sb", -1.53, 1.53, -1.53], ["Sb", 1.53, -1.53, -1.53], ["Ga", 3.09, 3.09, -0.02], ["Ga", -3.09, -3.09, -0.02], ["Ga", -3.09, -0.02, -3.09], ["Ga", 0.02, 3.09, -3.09], ["Ga", 3.09, -0.02, 3.09], ["Ga", 0.02, -3.09, 3.09], ["Ga", 3.09, -3.09, 0.02], ["Ga", -0.02, -3.09, -3.09], ["Ga", 3.09, 0.02, -3.09], ["Ga", -3.09, 3.09, 0.02], ["Ga", -3.09, 0.02, 3.09], ["Ga", -0.02, 3.09, 3.09]]}, "notes": {"on all the methods": ["These values are for this defect alone, spread at random, with no clusters or precipitates. The higher concentrations may be far more than the crystal can dissolve.", "A charged defect comes with free carriers or with other defects that balance its charge, and their own scattering is left out, as is any heat that carriers conduct. For a shallow dopant, the free carriers can scatter more than the dopant does.", "The charge's pull on the ions is included only within the supercell. In 16 tests in r²SCAN, carrying it on to 11 Å by Coulomb's law typically raised the added resistivity by about 10% (from −4 to +21%), so it's probably a little low here, unless other charges screen that pull. The rates at the lowest frequencies typically rose by half, and at most nearly threefold, while some others fell. In 56 more tests it moved the lowest resonance by over 10% in about a tenth, and at most by a factor of two.", "Scattering by the defect's spin, or by its hopping between equivalent distortions, is left out.", "Spin–orbit coupling is left out.", "In r²SCAN, the added resistivity at 1e20 per cm³ changes by 1.4% without the finest mesh of wavevectors, by relaxation times, and by 13% if the second neighbours' own force constants come from the strain alone.", "The pure crystal's band gap closes, or nearly so, at Γ in PBEsol. The supercells' k-points avoid Γ, and have a gap.", "The pure crystal's own force constants and scattering rates were calculated once beforehand, in 258 core-hours, which the runs below leave out.", "VASP prints its BRMIX warning once in a charged cell's first, rough run, since that starts from neutral atoms' density. That one is harmless."], "on r²SCAN": ["Left free, it lost some of the symmetry of r²SCAN's structure in the small supercell, but gained only 2 meV by that. The single k-point lacks that symmetry too and is the likely cause, so it was relaxed again with the symmetry held, and that is the structure used."], "on PBEsol": ["Left free, it lost some of the symmetry of r²SCAN's structure in the small supercell, but gained under 1 meV by that. The single k-point lacks that symmetry too and is the likely cause, so it was relaxed again with the symmetry held, and that is the structure used."]}, "run_times": ["r²SCAN relaxation in VASP, 4 runs (64 to 216 atoms): 1,107 to 2,238 s each on 32 vCPUs (AMD EPYC, Intel Xeon).", "r²SCAN relaxation in VASP (64 atoms): 159 s on 16 vCPUs (Intel Xeon).", "r²SCAN force constants in VASP (64 atoms): 1,461 s on 16 vCPUs (AMD EPYC).", "the change in the force constants, and the supercell's stability, 4 runs: 1 to 2 s each on 4 vCPUs (AMD EPYC, Intel Xeon).", "r²SCAN force constants in VASP, 2 runs (216 atoms): 3,127 to 5,432 s each on 32 vCPUs (AMD EPYC).", "the change in the force constants, matched between the supercells, 3 runs: 1 to 2 s each on 4 vCPUs (Intel Xeon).", "the T-matrix, and the Boltzmann equation in phono3py, 3 runs: 300 to 434 s each on 16 vCPUs (AMD EPYC, Intel Xeon).", "the scattering's phase shifts, for any resonances, 3 runs: 74 to 102 s each on 16 vCPUs (AMD EPYC, Intel Xeon).", "HSE06 relaxation in VASP (64 atoms): 611 s on 32 vCPUs (AMD EPYC).", "HSE06 single point, with the orbitals' phases, in VASP (64 atoms): 383 s on 32 vCPUs (Intel Xeon).", "HSE06 force constants in VASP (64 atoms): 1,922 s on 32 vCPUs (AMD EPYC).", "PBEsol relaxation in VASP, 2 runs (64 atoms): 224 to 264 s each on 16 vCPUs (AMD EPYC).", "PBEsol force constants in VASP (64 atoms): 651 s on 16 vCPUs (AMD EPYC)."]}